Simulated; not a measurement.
{"formula": "Ba3LaInO6", "space_group": "R-3c", "property": "band gap under pressure", "method": {"name": "r²SCAN, from cells of slightly less and more volume with the shape and atoms relaxed, at 0 K", "program": "dft", "known_error": "In our tests of r²SCAN on nine mostly stiff crystals without moments, the gap's dE/d ln V was on average 1.0 eV from the measured one and its dE/dP 7 meV per GPa, though a soft crystal's error per GPa can be many times that."}, "notes": ["The remaining notes are on the crystal's structure and ground state.", "The gap in r²SCAN is typically 20 to 30% too narrow, by our tests."], "caution": "Some of these results are doubtful; see the notes after them.", "values": {"gap_slope_with_pressure_meV_per_GPa": null, "gap_slope_with_log_volume_eV": null, "least_direct_gap_slope_with_log_volume_eV": null, "hydrostatic_bulk_modulus_GPa": 89.2}, "structure": {"cell": {"a": 10.523, "c": 12.231}, "sites": [["Ba", "18e", 0.3638, 0, 0.25], ["La", "6a", 0, 0, 0.25], ["In", "6b", 0, 0, 0], ["O", "36f", 0.0207, 0.1761, 0.3883]], "relaxed_in": "r²SCAN", "starting_structure": "a guess, made by putting other elements into another crystal's structure, and relaxing or resizing it with learned potentials"}, "ground_state": {"method": "r²SCAN", "program": "dft", "energy_above_hull_meV_per_atom": 0, "band_gap_eV": 3.63, "magnetic_order": "none"}, "notes_on_the_results": {"notes": ["With 2% less and more volume (steps of 0.02 in ln V), and the shape and atoms relaxed, the pressure changes by +1.87 and −1.70 GPa, which is a bulk modulus of 89.2 GPa. Each 1% of volume changes a by 0.39% and c by 0.23%.", "The r²SCAN gap changes by +62 meV when squeezed and by −99 meV when stretched. Those make no single slope. The squeezed side alone gives a dE/d ln V of −3.11 eV and the stretched side −4.93, and neither counts as a result.", "The least direct gap changes by +62 meV when squeezed and by −99 meV when stretched. Those make no single slope. The squeezed side alone gives a dE/d ln V of −3.11 eV and the stretched side −4.93, and neither counts as a result."]}, "run_times": {"this_property": ["r²SCAN relaxation in a fixed cell, 5 runs (22 atoms, 108 k-points): from 8 s (1 step) to 20 s (4 steps) on 16 vCPUs (AMD EPYC), summing to 68 s.", "r²SCAN single point with band energies, 3 runs (22 atoms, bands at 24 k-points): from 10 s to 12 s (both of those: 32 k-points) on 16 vCPUs (AMD EPYC), summing to 33 s.", "Together these used 27 vCPU-minutes."]}}